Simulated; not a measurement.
{"formula": "Rb2S", "space_group": "Fm-3m", "property": "relaxed structure and ground state", "method": {"name": "r²SCAN+D4", "program": "dft", "in_general": "The crystal is relaxed with density functional theory in a plane-wave PAW code, using r²SCAN+D4, with spin. That is r²SCAN, a meta-GGA functional, with the D4 correction for dispersion forces. DFT starts from a learned potential's guess (PET-MAD or PET-OMat) where that lies near the starting structure, and from the starting structure too where the guess goes far. A few collinear magnetic orders are tried wherever a moment survives, and the relaxation keeps the starting symmetry unless such an order lowers it. All this is at 0 K, for perfectly ordered crystals, without zero-point energy, spin–orbit coupling or a Hubbard U. D4 adds an attraction between pairs of atoms, whose strength goes by their elements, their numbers of neighbours and their estimated charges, and a term for triples. For many elements the pairs' strength can change abruptly with the number of neighbours, which put steps of up to 40 meV per atom in the energies of their measured crystals as we scaled the cells. Such steps turned up with Be, Na, Mg, K, Ca, Cr, Mn, Fe, Co, Ni, Rb, Sr, Tc, Ru, Pd, In, Sn, Cs, Ba, Eu, Re, Os, Tl and Pb, though seldom with some of them. Smaller ones, of up to about 7 meV per atom, also turned up with some of the other elements, most often Mo and W."}, "notes": ["The dispersion term of r²SCAN+D4 can change abruptly with an atom's number of neighbours. As we scaled measured crystals' cells, this put steps of up to 11 meV per atom in the energies of some with Rb. We didn't check this crystal or its elements' references for such a step. One could make its cell and energy wrong."], "values": {"volume_Å3_per_atom": 38.71, "density_g_per_cm3": 2.9, "formation_energy_eV_per_atom": -1.203, "band_gap_eV": 2.38, "least_direct_gap_eV": 2.76, "magnetic_order": "none"}, "structure": {"cell": {"a": 7.745}, "sites": [["Rb", "8c", 0.25, 0.25, 0.25], ["S", "4a", 0, 0, 0]], "relaxed_in": "r²SCAN+D4", "starting_structure": "a measured one from the Crystallography Open Database", "before_relaxation": {"space_group": "Fm-3m", "cell": {"a": 7.65}, "sites": [["Rb", "8c", 0.25, 0.25, 0.25], ["S", "4a", 0, 0, 0]]}}, "measured": ["Measured at an unlisted temperature: a = 7.650 Å (Wyckoff, Crystal Structures, volume 1, 1963; COD 9009068). The relaxed volume is 3.8% larger."], "notes_on_the_results": {"notes": ["Relaxed Rb₂S: space group Fm-3m, 3 atoms in the primitive cell, 38.71 Å³ per atom, 2.90 g/cm³", "Neighbours: Rb has 4 S at 3.35 Å [RbS₄ tetrahedron]. S has 8 Rb at 3.35 Å [SRb₈ cube]. The shortest Rb–Rb distance is 3.87 Å.", "Formation energy: −1.203 eV per atom, from bcc Rb (space group Im-3m) and orthorhombic S₈ (space group Fddd).", "Magnetism: no moments survive from a start with parallel spins.", "Band gap (r²SCAN+D4): 2.38 eV, indirect, from X to Γ. The least direct gap is 2.76 eV, at Γ."]}, "run_times": {"this_calculation": ["r²SCAN+D4 single point (3 atoms, 5×5×5 k-mesh, spin-polarised): 3 s on 4 vCPUs (AMD EPYC).", "r²SCAN+D4 relaxation, 2 runs (3 atoms): 4 s (5×5×5 k-mesh, 4 steps) and 4 s (7×7×7 k-mesh, 2 steps) on 4 vCPUs (AMD EPYC).", "r²SCAN+D4 single point with band energies, 2 runs (3 atoms, 5×5×5 k-mesh): 3 s (bands at 33 k-points) and 3 s (bands at 6 k-points) on 4 vCPUs (AMD EPYC).", "Together these used 68 vCPU-seconds."]}}